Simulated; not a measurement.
{"series": "Ru in elemental metals, between the sites", "what_changes": "the host", "about": "These values are gathered from the members' own records, and the series may have further members that aren't given here. A pair of members is compared in the methods that have both. The methods disagree on it if two put it in opposite orders, each by more than any stated margin, and it's otherwise too close to tell if one is within that margin. Signs are counted likewise. A percentage is null where the mean size is within the margin. Agreement between methods doesn't show that they're right.", "quantities": [{"quantity": "the solution energy from the guest's element, in eV", "methods_and_checks": [{"for": ["Ti", "Zr", "Nb", "Hf", "Ta", "β-Ta", "β-W"], "about": "Calculated in the DFT code at 0 K, at r²SCAN's structures, which began from a learned potential's search. The other methods are single points. These solution energies haven't been checked against measurements."}, {"for": ["V"], "about": "The other methods are single points. These solution energies haven't been checked against measurements."}], "members": [{"member": "Ti", "r²SCAN": 0.74, "PBEsol": 0.9, "RPBE": 0.99, "optB86b-vdW": 0.89}, {"member": "V"}, {"member": "Zr", "r²SCAN": 0.72, "PBEsol": 0.86, "RPBE": 0.8, "optB86b-vdW": 0.82}, {"member": "Nb", "r²SCAN": 2.27, "PBEsol": 2.77, "RPBE": 2.42, "optB86b-vdW": 2.65}, {"member": "Hf", "r²SCAN": 1.49, "PBEsol": 1.67, "RPBE": 1.51, "optB86b-vdW": 1.61}, {"member": "Ta", "r²SCAN": 2.92, "PBEsol": 3.45, "RPBE": 2.99, "optB86b-vdW": 3.31}, {"member": "β-Ta", "r²SCAN": 2.0, "PBEsol": 2.13, "RPBE": 2.01, "optB86b-vdW": 2.04}, {"member": "β-W", "r²SCAN": 6.9, "PBEsol": 6.79, "RPBE": 6.45, "optB86b-vdW": 6.58}]}, {"quantity": "the migration barrier as an interstitial, along the easiest direction, in eV", "methods_and_checks": [{"for": ["Ti", "Zr", "Nb", "Hf", "Ta", "β-Ta", "β-W"], "about": "Calculated in the DFT code at 0 K, at r²SCAN's structures, which began from a learned potential's search. The other methods are single points. Fast diffusers' activation energies in Ti and Zr were on average 24% off the measured ones. That misses our mark for the values."}, {"for": ["V"], "about": "The other methods are single points. Fast diffusers' activation energies in Ti and Zr were on average 24% off the measured ones. That misses our mark for the values."}], "members": [{"member": "Ti", "r²SCAN": 0.35, "PBEsol": 0.29, "RPBE": 0.28, "optB86b-vdW": 0.26}, {"member": "V"}, {"member": "Zr", "r²SCAN": 0.26, "PBEsol": 0.26, "RPBE": 0.3, "optB86b-vdW": 0.28}, {"member": "Nb", "r²SCAN": 0.12, "PBEsol": 0.1, "RPBE": 0.1, "optB86b-vdW": 0.1}, {"member": "Hf", "note": "Its own record lists a doubt.", "r²SCAN": 0.24, "PBEsol": 0.25, "RPBE": 0.32, "optB86b-vdW": 0.27}, {"member": "Ta", "note": "Its own record lists a doubt.", "r²SCAN": 0.33, "PBEsol": 0.23, "RPBE": 0.28, "optB86b-vdW": 0.23}, {"member": "β-Ta", "r²SCAN": 1.35, "PBEsol": 1.27, "RPBE": 1.19, "optB86b-vdW": 1.22}, {"member": "β-W", "r²SCAN": 0.65, "PBEsol": 0.58, "RPBE": 0.61, "optB86b-vdW": 0.58}]}]}